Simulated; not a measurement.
{"formula": "Ag2MgSnS4", "space_group": "P-42m", "property": "piezoelectric response", "method": {"name": "r²SCAN, from the Berry phases and stresses of strained cells, the Born charges and the vibrations at Γ, at 0 K", "program": "dft", "known_error": "In our tests of r²SCAN on three crystals like wurtzite, d₃₃ was 2 to 20% from the measured one, and a soft crystal's coefficients, or those whose electrons' and atoms' parts largely cancel, can be much further off."}, "notes": ["The coefficients are the independent ones of one domain, in Voigt's notation, with x along a and y in the plane of a and b. e is for a held strain, and d for a free crystal.", "The values leave out spin–orbit coupling.", "The remaining notes are on the crystal's structure and ground state.", "r²SCAN puts Cu's and Ag's filled d levels too high, so such a compound's gap is typically 0.6 to 1.1 eV too narrow, and can close."], "caution": "The crystal's structure or ground state is in some doubt; see the notes after the results.", "values": {"largest_longitudinal_e_C_per_m2": 0.32, "largest_longitudinal_d_pC_per_N": 7.4, "largest_shear_d_pC_per_N": 13.3, "size_of_hydrostatic_d_pC_per_N": 0.0, "largest_longitudinal_g_mV_m_per_N": 94.8, "largest_thickness_coupling_k2_percent": 1.6, "largest_shear_thickness_coupling_k2_percent": 4.6, "largest_clamped_film_e31f_C_per_m2": 0.32, "largest_harvesting_figure_GPa": 1.4, "e_C_per_m2": {"e14": -0.27, "e36": -0.29}, "d_pC_per_N": {"d14": -13.3, "d36": -12.0}, "elastic_constants_GPa": {"C11": 68.0, "C12": 52.7, "C13": 50.7, "C33": 73.0, "C44": 20.5, "C66": 24.4}}, "structure": {"cell": {"a": 5.65, "c": 5.98}, "sites": [["Ag", "2e", 0.5, 0, 0], ["Mg", "1b", 0.5, 0.5, 0.5], ["Sn", "1c", 0, 0, 0.5], ["S", "4n", 0.2471, 0.2471, 0.2653]], "relaxed_in": "r²SCAN", "starting_structure": "a calculated one, made by putting other elements into a structure from the Materials Project or the Crystallography Open Database and relaxing it with the learned potential PET-OMat"}, "ground_state": {"method": "r²SCAN", "program": "dft", "energy_above_hull_meV_per_atom": 22, "magnetic_order": "none"}, "notes_on_the_results": {"notes": ["The longitudinal e is largest in size along (x, y, z) = (0.58, 0.58, 0.58), at −0.32 C/m². Of that, +0.59 comes from the electrons with the atoms held, and −0.91 from the atoms' shifts.", "A plate's most nearly longitudinal thickness vibration has a coupling k² of up to 1.6%, with the plate's normal along (x, y, z) = (0.57, 0.57, 0.59). Along it, the static permittivity with the cell held is 8.5, and the stiffness against stretching is 87 GPa. A shear thickness vibration's k² is up to 4.6%, with the normal along (x, y, z) = (0.69, 0.00, 0.73). Its motion is along (x, y, z) = (0.00, 1.00, 0.00), with an e of 0.28 C/m² in size and a stiffness at zero field of 22.4 GPa. The static permittivity along that normal is 8.4.", "In a film that its substrate holds in the plane, the transverse coefficient e₃₁,f, which is the charge on its faces for a stretch in the plane, is up to 0.32 C/m² in size, with the film's normal along (x, y, z) = (0.59, 0.59, 0.56). With that normal, e₃₁,f is +0.32 C/m² for any stretch in the plane. Of the +0.32, −0.63 comes from the electrons with the atoms held, and +0.95 from the atoms' shifts, to which the vibration at 328 cm⁻¹ (64% S and 27% Mg, by kinetic energy) gives +0.51. The harvesting figure e₃₁,f²/ε is up to 1.4 GPa, with the normal along (x, y, z) = (0.59, 0.59, 0.56), where the film's relative permittivity is 8.6.", "In size, the largest longitudinal d is 7.4 pC/N, along (x, y, z) = (0.58, 0.58, 0.58). The largest voltage coefficient g of a plate with electrodes on its faces, which is d over the free crystal's permittivity, both along its normal, is 94.8 mV m/N, along (x, y, z) = (0.58, 0.58, 0.58). The largest shear coefficient of any cut is 13.3 pC/N in size, with the field along a, and the shear in the plane normal to the field. The crystal isn't polar, so an equal pressure on all sides gives no polarisation.", "The remaining notes are on the crystal's structure and ground state.", "Another structure of this formula, one from Alexandria in space group I-4, lies 17 meV per atom below the crystal."]}, "run_times": {"this_property": ["r²SCAN DFPT Γ-point phonons, permittivity and Born charges with their ground state (8 atoms, 128 k-points, further k-points of its own for the field's response): 35 s on 16 vCPUs (AMD EPYC).", "r²SCAN single point with Berry-phase polarisation, 3 runs (8 atoms, 8×8×8 k-mesh): 64 to 83 s each on 4 vCPUs (AMD EPYC), summing to 3.7 min.", "r²SCAN single point with Berry-phase polarisation, 2 runs (8 atoms, 8×8×8 k-mesh): 27 to 37 s each on 16 vCPUs (AMD EPYC).", "Together these used 41 vCPU-minutes."]}}